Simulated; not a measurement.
{"formula": "Hg2GeSiAs4", "space_group": "I-4", "property": "surface energy and work function", "of": {"face": "(0 0 1)", "terminations": ["half a plane of HgGe, with 2 As at 1.42 Å beneath it as cut", "half a plane of HgGe, with 2 As at 1.43 Å beneath it as cut"]}, "method": {"name": "r²SCAN+rVV10 on a slab", "program": "dft", "known_error": "In our r²SCAN tests, work functions were 0.2 eV too low on average and up to 0.7 (37 faces of 16 crystals), and five elements' mean surface energies within 21% of measurement; compounds' are untested."}, "notes": ["The surface stress is rough: in our test on one face of a metal, it went from 0.8 to 1.9 N/m with the mesh and the thickness.", "The cut leaves half of one plane on each side, and a face that ends in a whole plane can have very different values.", "The cut breaks 5.7 Ge–As (2.44 Å) and 5.7 Hg–As (2.63 Å) bonds per nm², for the two new faces together.", "The slab's two sides differ, so its energy and stress are their means, and any pair of numbers is in the order of the terminations.", "The slab is bare and stoichiometric. A learned potential (PET-OMat) chose its cut and starting positions, from which r²SCAN+rVV10 relaxed it, with its middle held. A reconstruction may have been missed, and no other thickness was tried.", "The values leave out spin–orbit coupling."], "caution": "Some of these results are doubtful; see the notes after them.", "values": {"mean_surface_energy_J_per_m2": 0.78, "work_function_eV": null, "mean_tensile_surface_stress_averaged_over_directions_N_per_m": 0.8, "outer_atoms_move_out_from_slab_middle_A": [{"Hg": -0.92, "Ge": 0.1}, {"Hg": -0.92, "Ge": -1.26}]}, "structure": {"cell": {"a": 5.916, "c": 11.156}, "sites": [["Hg", "2a", 0, 0, 0], ["Hg", "2c", 0, 0.5, 0.25], ["Ge", "2b", 0, 0, 0.5], ["Si", "2d", 0, 0.5, 0.75], ["As", "8g", 0.2171, 0.2558, 0.6277]], "relaxed_in": "r²SCAN+rVV10", "starting_structure": "a calculated one from the Open Quantum Materials Database", "slab": {"atoms": 48, "thickness_A": 16.7, "surface_cell": {"a": 8.37, "b": 8.37, "gamma": 90.0}}}, "ground_state": {"method": "r²SCAN+rVV10", "program": "dft", "energy_above_hull_meV_per_atom": 47, "magnetic_order": "none"}, "notes_on_the_results": {"notes": ["The crystal has next to no gap, but the slab has one of 0.60 eV, and its Fermi level is taken at the middle of that. So its levels are unreliable, and aren't given as values.", "Relaxing forms new As–As bonds of 2.53 Å.", "It moves Ge atoms by up to 1.3 Å, so the values are of a face that has rearranged, and may no longer end as it was cut.", "Another cut of this face gives 0.8 J/m², as the mean of its two sides.", "Another cut of this face gives 0.79 J/m², as the mean of its two sides.", "The remaining notes are on the crystal's structure and ground state.", "The ground state's bands, in r²SCAN+rVV10, touch or overlap only slightly, and that functional can close a real gap."]}, "run_times": {"this_property": ["The learned potential PET-OMat, first guess at the structure, which DFT may not use (8 atoms): 14 s on 4 vCPUs (AMD EPYC).", "The learned potential PET-OMat, screening and relaxations of candidate slabs, 3 runs (at most 128 atoms): from 1.7 min (1 face) to 8.3 min (14 faces) on 16 vCPUs (AMD EPYC), summing to 12 min.", "r²SCAN+rVV10 relaxation in a fixed cell, 8 runs (cell with vacuum): from 64 s (24 atoms, 42 k-points, 8 steps) to 6.6 min (48 atoms, 25 k-points, 15 steps) on 16 vCPUs (AMD EPYC), summing to 26 min.", "r²SCAN+rVV10 single point, 14 runs: from 28 s (8 atoms, 1,024 k-points) to 3.7 min (48 atoms, 50 k-points, cell with vacuum) on 16 vCPUs (AMD EPYC), summing to 21 min.", "r²SCAN+rVV10 single point with band energies, 5 runs (cell with vacuum): from 83 s (24 atoms, 64 k-points, bands at 20 k-points) to 3.6 min (48 atoms, 49 k-points, bands at 20 k-points) on 16 vCPUs (AMD EPYC), summing to 13 min.", "Together these used 19 vCPU-hours.", "These runs were for 8 cuts of its faces together."]}}